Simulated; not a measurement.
{"material": "amorphous Si₅₃Mg₄₇ oxynitride with 48% N", "family": "silicate glasses and oxynitrides", "design": {"base": "Si", "second": "Mg", "second_percent": 47, "third": null, "third_percent": 0, "fourth": null, "fourth_percent": 0, "nitrogen": 48}, "nominal_atomic_percent": {"Mg": 21.04, "N": 26.51, "O": 28.72, "Si": 23.73}, "method": "One cell of this glass, which learned potentials quenched from the melt and DFT then relaxed. One cell's values scatter about the glass's. Springs kept the hot anions from pairing. So fast a quench leaves more disorder than a real glass has, and the composition may really crystallise or unmix. VASP then calculated the cells in r²SCAN+rVV10 at one k-point, without spin. A cell counts as relaxed if no force is over 0.15 eV/Å. A learned potential proposes how the ions follow a strain or a field, and directions in which it slides are pinned. That can leave one cell's modulus a fifth too high. The moduli are Voigt's averages, an upper bound. Neighbours are counted within 1.32 times the cation's usual distance to its three nearest anions, and their means are over the cations. The mean bond length averages each kind of bond's median. The formation energy is from the elements' crystals and molecules, whose runs had their own cutoff and k-meshes, with no correction. The electrons' responses are plain r²SCAN's. The spectrum is of independent electrons on a finer mesh, with the empty bands raised by HSE06's shift. Tauc's line is fitted where α is 30,000 to 200,000 per cm, and no gap is given where it ends well below the cells' lowest transitions. The index is at 633 nm, from ε∞ in a finite field, with that spectrum's dispersion.", "check_against_measurements": {"summary": "Against measurements on dense films and bulk glasses of oxides and oxynitrides, this method's mean error, and its root-mean-square error in a change, were: density 1% low and 5% (45 cases); Young's modulus 18% low and 21% (29 cases); index 1% high and 3% (34 cases); dielectric constant κ 3% low and 37% (76 cases); Tauc gap 13% low and 23% (31 cases, and 1 with no value). Over amorphous materials of all sorts, they were 1% high and 2% for 50 bond lengths, and 1% high and 13% for 53 coordination numbers. No formation energy or thermal conductivity was compared.", "properties": {"density": {"bar": "met", "least_change_taken_as_resolved": "12%"}, "Young's modulus": {"bar": "missed, with an error in a change of 21% (23% among films), against a bar of 11% and 64% for predicting no change", "least_change_taken_as_resolved": "26%"}, "refractive index": {"bar": "missed, with an error in a change of 4.1% among films, against a bar of 3.5% and 19% for predicting no change", "least_change_taken_as_resolved": "7%"}, "dielectric constant κ": {"bar": "missed, with an error in a change of 37% (45% among films), against a bar of 15% and 90% for predicting no change", "least_change_taken_as_resolved": "45%"}, "Tauc gap": {"bar": "missed, with an error in a change of 23%, against a bar of 9% and 39% for predicting no change", "least_change_taken_as_resolved": "26%"}, "mean bond length": {"bar": "missed, with an error in a change of 2.7% among films, against a bar of 2% and 22% for predicting no change", "least_change_taken_as_resolved": "4%"}, "mean coordination number": {"bar": "missed, with an error in a change of 13% (15% among films), against a bar of 10% and 69% for predicting no change", "least_change_taken_as_resolved": "17%"}}}, "atoms_in_the_cell": {"Mg": 21, "N": 26, "O": 28, "Si": 23}, "density_g_per_cm3": 2.835, "youngs_modulus_gpa": 147.372, "mean_coordination": 4.273, "mean_bond_length_angstrom": 1.887, "formation_energy_ev_per_atom": -2.034, "static_dielectric_constant": 8.665, "refractive_index": 1.801, "tauc_gap_ev": 4.531, "bulk_modulus_gpa": 104.037, "shear_modulus_gpa": 58.3, "electronic_dielectric_constant": 3.164, "hse06_gap_between_levels_at_gamma_ev": 3.91, "failures": [], "structure_from_the_learned_potential": {"cubic_cell_side_angstrom": 10.507, "positions_angstrom": {"Mg": [[2.848, 7.209, 8.266], [7.546, 7.383, 7.104], [1.931, 3.197, 2.275], [0.833, 7.364, 2.751], [8.599, 4.039, 6.502], [0.433, 5.079, 0.149], [9.24, 2.028, 1.804], [3.353, 4.508, 8.811], [1.077, 1.075, 6.597], [6.313, 4.488, 1.706], [6.484, 2.358, 4.26], [1.795, 8.07, 0.119], [4.361, 2.108, 7.244], [4.495, 7.487, 5.675], [4.012, 8.105, 2.993], [9.797, 9.494, 7.3], [2.191, 0.052, 2.091], [6.815, 9.295, 1.481], [6.638, 10.458, 9.402], [9.675, 1.931, 4.703], [8.727, 6.853, 1.215]], "N": [[4.048, 6.249, 10.051], [0.496, 3.205, 9.438], [10.24, 5.208, 7.301], [7.861, 2.124, 5.77], [5.175, 3.994, 7.945], [6.837, 6.088, 0.624], [7.034, 5.476, 6.28], [9.209, 5.95, 9.84], [1.175, 6.648, 9.276], [9.723, 0.286, 2.995], [6.318, 1.609, 8.23], [10.111, 0.864, 0.405], [0.52, 8.491, 4.385], [3.292, 8.941, 5.022], [10.155, 5.789, 2.202], [6.554, 6.41, 8.653], [3.067, 0.574, 6.9], [2.655, 0.88, 3.905], [3.029, 9.043, 9.225], [5.719, 8.643, 10.272], [5.255, 1.618, 2.694], [1.274, 9.172, 7.07], [2.293, 1.683, 0.732], [3.374, 3.568, 3.735], [5.341, 2.822, 0.156], [6.071, 4.377, 3.849]], "O": [[8.037, 10.328, 7.661], [3.314, 2.548, 8.939], [4.156, 6.368, 4.168], [8.356, 9.116, 4.599], [6.978, 0.571, 0.739], [8.737, 8.859, 1.234], [1.197, 0.652, 8.728], [4.369, 6.378, 7.193], [2.555, 7.005, 1.796], [0.744, 5.085, 4.669], [6.309, 8.213, 5.793], [7.482, 2.846, 1.881], [8.728, 4.585, 4.453], [10.423, 3.156, 3.092], [10.101, 0.23, 5.619], [3.614, 9.335, 1.41], [2.015, 4.342, 7.146], [4.733, 1.419, 5.214], [4.532, 0.492, 10.078], [9.329, 7.699, 7.748], [1.923, 6.838, 6.175], [7.489, 6.777, 3.859], [7.511, 3.889, 9.339], [4.5, 5.234, 1.972], [0.021, 2.708, 6.645], [2.237, 4.565, 0.83], [5.995, 8.765, 3.169], [0.804, 9.101, 1.473]], "Si": [[7.004, 8.281, 4.334], [7.209, 5.344, 4.6], [3.299, 5.77, 0.998], [1.116, 5.431, 6.198], [10.109, 4.756, 3.492], [9.917, 10.02, 1.438], [4.2, 9.434, 10.4], [1.693, 8.444, 5.602], [3.419, 0.145, 5.27], [10.163, 6.525, 8.557], [0.882, 1.633, 10.092], [6.233, 1.864, 1.376], [7.466, 1.219, 7.08], [5.727, 5.481, 7.419], [5.656, 6.918, 10.099], [7.63, 5.507, 9.706], [9.865, 9.726, 4.318], [3.961, 1.981, 3.717], [6.088, 3.092, 9.058], [4.438, 4.87, 3.615], [3.771, 1.943, 10.351], [0.541, 3.704, 7.862], [2.303, 10.05, 8.075]]}}, "structure_relaxed_by_dft": {"cubic_cell_side_angstrom": 10.486, "positions_angstrom": {"Mg": [[2.859, 7.192, 8.266], [7.527, 7.401, 7.1], [1.92, 3.193, 2.262], [0.828, 7.339, 2.738], [8.584, 4.024, 6.485], [0.426, 5.058, 0.155], [9.218, 2.023, 1.789], [3.337, 4.501, 8.798], [1.107, 1.081, 6.548], [6.31, 4.488, 1.722], [6.467, 2.357, 4.254], [1.785, 8.043, 0.121], [4.359, 2.12, 7.216], [4.477, 7.47, 5.673], [3.995, 8.106, 2.999], [9.792, 9.486, 7.286], [2.157, 0.053, 2.096], [6.795, 9.279, 1.483], [6.629, 10.435, 9.389], [9.654, 1.913, 4.683], [8.713, 6.837, 1.211]], "N": [[4.039, 6.246, 10.032], [0.484, 3.2, 9.421], [10.226, 5.192, 7.278], [7.846, 2.128, 5.754], [5.162, 3.989, 7.931], [6.829, 6.083, 0.63], [7.031, 5.472, 6.277], [9.199, 5.939, 9.818], [1.189, 6.614, 9.259], [9.719, 0.283, 2.978], [6.311, 1.604, 8.211], [10.075, 0.852, 0.379], [0.506, 8.452, 4.379], [3.282, 8.925, 5.001], [10.142, 5.764, 2.18], [6.542, 6.407, 8.643], [3.098, 0.557, 6.898], [2.642, 0.881, 3.913], [3.019, 9.025, 9.223], [5.705, 8.632, 10.262], [5.239, 1.628, 2.692], [1.282, 9.151, 7.05], [2.276, 1.673, 0.729], [3.349, 3.572, 3.736], [5.324, 2.819, 0.156], [6.053, 4.376, 3.849]], "O": [[8.023, 10.288, 7.638], [3.305, 2.541, 8.913], [4.145, 6.37, 4.158], [8.328, 9.121, 4.583], [6.971, 0.576, 0.747], [8.707, 8.833, 1.231], [1.191, 0.647, 8.698], [4.359, 6.371, 7.194], [2.549, 6.989, 1.799], [0.745, 5.072, 4.651], [6.279, 8.213, 5.789], [7.47, 2.854, 1.881], [8.711, 4.572, 4.442], [10.404, 3.141, 3.08], [10.096, 0.223, 5.603], [3.594, 9.325, 1.424], [2.022, 4.316, 7.124], [4.734, 1.425, 5.203], [4.527, 0.495, 10.068], [9.325, 7.683, 7.726], [1.928, 6.817, 6.155], [7.478, 6.773, 3.865], [7.497, 3.882, 9.32], [4.495, 5.223, 1.966], [0.025, 2.694, 6.621], [2.238, 4.55, 0.821], [5.969, 8.747, 3.16], [0.792, 9.07, 1.466]], "Si": [[6.981, 8.276, 4.331], [7.196, 5.336, 4.6], [3.297, 5.76, 0.995], [1.121, 5.413, 6.181], [10.089, 4.742, 3.479], [9.886, 9.997, 1.422], [4.187, 9.419, 10.394], [1.69, 8.421, 5.585], [3.429, 0.143, 5.264], [10.156, 6.506, 8.537], [0.871, 1.626, 10.059], [6.216, 1.868, 1.375], [7.453, 1.208, 7.061], [5.722, 5.473, 7.412], [5.646, 6.909, 10.089], [7.621, 5.499, 9.691], [9.849, 9.702, 4.302], [3.943, 1.987, 3.712], [6.072, 3.084, 9.043], [4.422, 4.869, 3.612], [3.753, 1.94, 10.33], [0.537, 3.689, 7.842], [2.306, 10.025, 8.06]]}}, "run_times": ["melt and quench on the learned potential PET-MAD-S 1.6 (with VASP's single points, to correct its pressure), 6 runs (98 to 99 atoms): 3,791 to 6,927 s each on 4 vCPUs (AMD EPYC, Intel Xeon).", "r²SCAN+rVV10 relaxation in VASP, 6 runs (98 to 99 atoms): 298 to 521 s each on 16 vCPUs (AMD EPYC, Intel Xeon).", "r²SCAN response to a field in VASP, 4 runs (98 to 99 atoms): 690 to 934 s each on 16 vCPUs (AMD EPYC).", "r²SCAN+rVV10 force constants in VASP, 4 runs (98 to 99 atoms): 445 to 765 s each on 16 vCPUs (AMD EPYC, Intel Xeon).", "r²SCAN+rVV10 elastic constants in VASP, 6 runs (98 to 99 atoms): 471 to 917 s each on 16 vCPUs (AMD EPYC, Intel Xeon).", "HSE06 levels in VASP, 4 runs (98 to 99 atoms): 126 to 154 s each on 16 vCPUs (AMD EPYC).", "r²SCAN optical spectrum in VASP, 4 runs (98 to 99 atoms): 248 to 453 s each on 16 vCPUs (AMD EPYC, Intel Xeon)."]}